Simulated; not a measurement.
{"formula": "RbIrF5", "space_group": "C2/c", "property": "altermagnetism and spin splitting", "method": {"name": "r²SCAN", "program": "dft", "known_error": "Its classing of a given order agreed with a second analysis for all 137 antiferromagnets in our tests, so it is as sure as the calculated order and structure."}, "notes": ["The values leave out spin–orbit coupling.", "The remaining notes are on the crystal's structure and ground state.", "With spin–orbit coupling a gap in r²SCAN is usually too narrow, so it needn't be nearer the real one than the gap without.", "The magnetic orders were compared without spin–orbit coupling, which is strong on Ir, and can change which is lowest.", "r²SCAN can choose the wrong magnetic order, or give one to a crystal that really has none."], "caution": "Some of these results are doubtful; see the notes after them.", "values": {"is_altermagnet": false, "largest_spin_moment_within_a_sphere_μB": 0.5, "best_other_order_less_best_altermagnet_meV_per_magnetic_atom": -0.6}, "structure": {"cell": {"a": 7.877, "b": 7.886, "c": 7.488, "beta": 93.87}, "sites": [["Rb", "4e", 0, 0.4656, 0.25], ["Ir", "4a", 0, 0, 0], ["F", "4e", 0, 0.0933, 0.25], ["F", "8f", 0.0652, 0.2265, 0.5675], ["F", "8f", 0.2356, 0.0583, 0.9906]], "relaxed_in": "r²SCAN", "starting_structure": "a calculated one from the Alexandria database"}, "ground_state": {"method": "r²SCAN", "program": "dft", "energy_above_hull_meV_per_atom": 13, "magnetic_order": "antiferromagnetic"}, "notes_on_the_results": {"notes": ["In the calculated order, spins are opposed in all of the Ir–Ir pairs at 3.74 Å. The real crystal's pattern can be another.", "It isn't an altermagnet, since a translation takes one spin's atoms to the other's, which makes the two spins' bands the same at every k-point. Of the orders that were searched, the best altermagnet lies within 1 meV per Ir of it, which is too close to rank. That compares the best order of each sort on the structure and k-points of the search's rougher runs, and so leaves out what each gains by relaxing.", "The remaining notes are on the crystal's structure and ground state.", "The crystal lies 13 meV per atom above another structure of this formula, one built by analogy in space group P2_12_12_1.", "Without a U, the gap in r²SCAN of a compound with moments on an open d shell can be several times too narrow."]}}